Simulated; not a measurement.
{"formula": "ScPdSi", "space_group": "Pnma", "property": "orbital make-up of the electronic states", "method": {"name": "r²SCAN, with Löwdin's projections of the states", "program": "our DFT code", "known_error": "In our tests on 61 crystals, our DFT code and VASP agreed within 0.05 eV on a centre and 1 point on a share nine times in ten, but another choice of orbitals often changes a share by 10 to 60% of itself, and typically moves a centre by 0.1 eV, or by 0.3 for an early metal's d and 0.7 for a metal's p."}, "notes": ["Our DFT code projects the states on free atoms' orbitals, made orthogonal by Löwdin's method, and our own script averages over energy, so counts and shares are approximate.", "A shell's centre is the mean energy of the middle 80% of its filled states, over all its element's atoms, and its marks are the means around their 10% and 90% points. Its count includes its share of the bonds, so a formally empty shell has one too.", "Energies are from the Fermi level, and states are counted down to −12 eV, or −17 for Sc 3d and Si 3p. A shell may have gaps between its marks, so its centre is a mean and needn't be a level. Weight in a distant band can pull a mark far out, and the centre too.", "Densities of states are of both spins, and are converged to about 5%, except beside narrow peaks and in dips. Those at the Fermi level are averaged over about 0.1 eV, so beside a steep edge they take in its tail.", "The rest of the states lies in shells that aren't named, such as most elements' outer s, or in no orbital, as between the atoms. Most metals' empty p shells aren't projected on, so their neighbours' counts and shares take in part of that weight.", "The d shell of Sc is wide enough to take in part of the neighbours' states, so its weight in the filled states and at the Fermi level can be too high."], "values": {"filled_shells": {"Sc 3d": {"electrons_per_atom": 1.8, "centre_eV": -2.14, "lower_mark_eV": -6.3, "upper_mark_eV": -0.3}, "Pd 4d": {"electrons_per_atom": 9.2, "centre_eV": -4.03, "lower_mark_eV": -5.5, "upper_mark_eV": -2.2}, "Si 3p": {"electrons_per_atom": 3.2, "centre_eV": -3.1, "lower_mark_eV": -5.5, "upper_mark_eV": -0.5}}, "states_at_the_fermi_level_per_eV_per_atom": 0.49, "mean_states_per_eV_per_atom_in_ranges_from_the_fermi_level": {"−1.5 to 0 eV": 0.56, "−0.3 to 0 eV": 0.53, "0 to 0.3 eV": 0.46, "0 to 1.5 eV": 0.51}, "shares_at_the_fermi_level_percent": {"Sc 3d": 45, "Si 3p": 30, "Pd 4d": 19, "the rest": 6}, "states_at_the_fermi_level_per_eV_per_atom_of_its_element": {"Sc 3d": 0.66, "Pd 4d": 0.28, "Si 3p": 0.44}}, "structure": {"cell": {"a": 6.574, "b": 4.069, "c": 7.415}, "sites": [["Sc", "4c", 0.0087, 0.25, 0.1939], ["Pd", "4c", 0.1709, 0.25, 0.5729], ["Si", "4c", 0.2829, 0.25, 0.8928]], "relaxed_in": "r²SCAN", "starting_structure": "a calculated one from the Materials Project"}, "ground_state": {"method": "r²SCAN", "program": "our DFT code", "energy_above_hull_meV_per_atom": 0, "magnetic_order": "none"}, "notes_on_the_results": {"notes": ["Within 1.5 eV of the Fermi level the density of states, per eV and atom and averaged over about 0.1 eV, is highest (0.68) at +1.00 eV. Within 1.5 eV of the Fermi level it is lowest (0.40) at +0.45 eV."]}, "run_times": {"this_property": ["Our DFT code, r²SCAN single point with density of states (12 atoms, 270 k-points, 1,440-point k-mesh for the density of states): 34 s on 16 vCPUs (AMD EPYC)."]}}